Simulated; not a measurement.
{"formula": "La7AgBr12", "space_group": "R-3", "property": "altermagnetism and spin splitting", "method": {"name": "r²SCAN+rVV10", "program": "dft", "known_error": "Its classing of a given order agreed with a second analysis for all 137 antiferromagnets in our tests, so it is as sure as the calculated order and structure."}, "notes": ["These values belong to the calculated collinear order, which may well not be the real one, and another order would have others.", "The remaining notes are on the crystal's structure and ground state.", "Without a U, r²SCAN+rVV10 can turn an insulating oxide or halide with moments into a metal.", "r²SCAN+rVV10 can give a metal moments that are too large, or that the real one lacks, and can choose the wrong order."], "caution": "The crystal's structure or ground state is in some doubt; see the notes after the results.", "structure": {"cell": {"a": 15.936, "c": 9.212}, "sites": [["Ag", "3a", 0, 0, 0], ["La", "3b", 0, 0, 0.5], ["La", "18f", 0.0457, 0.1705, 0.8021], ["Br", "18f", 0.0391, 0.5954, 0.6598], ["Br", "18f", 0.053, 0.198, 0.3557]], "relaxed_in": "r²SCAN+rVV10", "starting_structure": "a calculated one from the Alexandria database"}, "values": {"is_altermagnet": false, "largest_spin_moment_within_a_sphere_μB": 0.46}, "ground_state": {"method": "r²SCAN+rVV10", "program": "dft", "energy_above_hull_meV_per_atom": 66, "magnetic_order": "antiferromagnetic"}, "notes_on_the_results": {"notes": ["In the calculated order, spins are parallel out to 9.21 Å, and opposed in 2/3 of the La1–La1 pairs at 9.70 Å and in 2/3 at 11.06 Å. An element's sites are numbered as they come in the structure. The real crystal's pattern can be another.", "It isn't an altermagnet, since a translation takes one spin's atoms to the other's, which makes the two spins' bands the same at every k-point. None of the orders that were searched is one.", "The remaining notes are on the crystal's structure and ground state.", "In its magnetic order, a distortion strains the crystal by up to 1.2% and shifts atoms by up to 0.05 Å, which is averaged out in the structure that is given."]}}